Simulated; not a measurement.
{"formula": "Hf2RhIn", "space_group": "P4/mmm", "property": "magnetic ground state among collinear orders", "method": {"name": "r²SCAN", "program": "dft", "known_error": "On metals with no moment on V to Ni or in an f shell in our tests, it told rightly whether a magnet has a net moment or is an antiferromagnet in 4 of 7, gave moments to 7 of 18 that have no magnetic order, and made weak magnets' moments several times too large. Its competing phases and elements may have used any of our builds. Put on one zero, their energies agreed within 0.13 meV per atom in nine of ten, but about one magnetic run in fifty ended in another state."}, "notes": ["The moments are spins alone, and a site's is that within a sphere whose radius is about 0.4 of its atom's shortest bond.", "The values with spin–orbit coupling rest on a further run, with no atom moved and the spins started along c. All the others leave it out."], "caution": "Some of these results are doubtful; see the notes after them.", "structure": {"cell": {"a": 3.057, "c": 8.271}, "sites": [["Hf", "2g", 0, 0, 0.2179], ["Rh", "1c", 0.5, 0.5, 0], ["In", "1d", 0.5, 0.5, 0.5]], "relaxed_in": "r²SCAN", "starting_structure": "a calculated one from the Alexandria database"}, "values": {"magnetic_order": "antiferromagnetic", "kind_of_order_is_decided_in_this_method": true, "net_moment_μB_per_formula_unit": 0.0, "site_moments_μB": {"Hf": [0.2, -0.2], "Rh": [0.08, -0.08]}, "with_spin_orbit": {"sizes_of_spin_moments_μB": {"Hf": 0.18}}, "without_it_on_the_same_k_points": {"sizes_of_spin_moments_μB": {"Hf": 0.19}}, "list_of_orders": [{"order": "the ground state's order (spins opposed in all of the Hf–Hf pairs at 4.64 Å)", "energy_meV_per_magnetic_atom": -10.8}, {"order": "parallel spins", "energy_meV_per_magnetic_atom": -5.1}, {"order": "no moments", "energy_meV_per_magnetic_atom": 0}]}, "ground_state": {"method": "r²SCAN", "program": "dft", "energy_above_hull_meV_per_atom": 104}, "notes_on_the_results": {"notes": ["By their coarse meshes of k-points, the list's energies can be several meV off.", "Spins are parallel out to 4.32 Å, and opposed in all of the Hf–Hf pairs at 4.67 Å and in none at 4.73 Å. The spins form (001) layers 3.6 to 4.7 Å apart, two up and two down. DFT often gives a metal weak moments that the real one lacks, so this one's may not be real.", "This is the lowest state found from seven collinear starts. The list's distances and energies, per Hf, are from rougher runs with fewer k-points, on the structure relaxed from parallel spins. With the two compared states relaxed and with the full k-points, this state lies 11.4 meV per Hf below the state without moments."]}}